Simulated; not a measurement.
{"formula": "NH4FePO4·H2O", "space_group": "Pc", "property": "band gap", "method": {"name": "HSE06, without phonons or spin–orbit coupling", "program": "dft", "known_error": "In our tests on 44 magnetic insulators of 3d metals, HSE06 missed the measured gap, mostly an edge of absorption, by 0.7 eV on average, and was usually too wide."}, "notes": ["Whether the gap is direct is judged in the zone of the magnetic cell, which is twice as large as the crystal's primitive cell and folds its bands.", "Excitations within a partly filled d shell can absorb light far below this gap.", "The remaining notes are on the crystal's structure and ground state.", "r²SCAN+U+rVV10 can choose the wrong magnetic order, or give one to a crystal that really has none.", "With a U, an order of the d orbitals can distort a crystal far more than it really does."], "values": {"band_gap_eV": 4.06, "gap_type": "direct", "least_direct_gap_eV": 4.06, "sizes_of_the_largest_moments_within_atomic_spheres_μB": {"Fe": 3.44}}, "structure": {"cell": {"a": 4.783, "b": 8.753, "c": 7.186, "beta": 128.32}, "sites": [["N", "2a", 0, 0.0298, 0], ["H", "2a", 0.1129, 0.1113, 0.1294], ["H", "2a", 0.1993, 0.0323, 0.5151], ["H", "2a", 0.3421, 0.2915, 0.8522], ["H", "2a", 0.5227, 0.3069, 0.1232], ["H", "2a", 0.8352, 0.0808, 0.8338], ["H", "2a", 0.8423, 0.0421, 0.5157], ["Fe", "2a", 0.8782, 0.4777, 0.0147], ["P", "2a", 0.4434, 0.3018, 0.513], ["O", "2a", 0.1393, 0.3256, 0.5245], ["O", "2a", 0.3616, 0.3711, 0.2849], ["O", "2a", 0.5257, 0.1306, 0.5294], ["O", "2a", 0.5702, 0.2847, 0.0113], ["O", "2a", 0.7869, 0.3891, 0.7205]], "relaxed_in": "r²SCAN+U+rVV10 (U = 2.5 eV on Fe)", "starting_structure": "a calculated one from the Materials Project"}, "ground_state": {"method": "r²SCAN+U+rVV10", "program": "dft", "energy_above_hull_meV_per_atom": 0, "band_gap_eV": 3.34, "magnetic_order": "antiferromagnetic"}, "notes_on_the_results": {"notes": ["The remaining notes are on the crystal's structure and ground state.", "The crystal's relaxation began in space group Pmn2_1 with 28 atoms in the primitive cell, and didn't keep that symmetry."]}, "run_times": {"this_property": ["HSE06 single point with band energies (56 atoms, 16 k-points, bands at 2 k-points, spin-polarised): 2.5 min on 16 vCPUs (AMD EPYC)."]}}